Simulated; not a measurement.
{"formula": "NiGe3P4", "space_group": "I-42m", "property": "Bader charges", "method": {"name": "r²SCAN, with Bader's analysis of the density", "program": "our DFT code", "known_error": "In our tests on over 100 crystals, our DFT code's and VASP's mean charges of an element differed by 0.01 e in the median, and by about 0.3 e at most, in perchlorates, where our DFT code's match a calculation with all the electrons."}, "notes": ["A Bader charge is not an oxidation state: in a salt it's usually smaller, and in an alloy it also counts how the atoms share the space.", "Our own script averages the atoms' charges, and gives any maximum of the density on a bond between two like atoms of a non-metal or metalloid to those atoms.", "Electrons between the atoms, as in an electride, count as an atom's unless the density has a maximum there."], "caution": "The crystal's structure or ground state is in some doubt; see the notes after the results.", "values": {"mean_charges_e": {"Ni": 0.05, "Ge": 0.68, "P": -0.52}, "mean_basin_volumes_Å3": {"Ni": 13.8, "Ge": 16.9, "P": 21.5}}, "structure": {"cell": {"a": 5.316, "c": 10.658}, "sites": [["Ni", "2a", 0, 0, 0], ["Ge", "2b", 0, 0, 0.5], ["Ge", "4d", 0, 0.5, 0.25], ["P", "8i", 0.2336, 0.2336, 0.1154]], "relaxed_in": "r²SCAN", "starting_structure": "a calculated one from the Alexandria database"}, "ground_state": {"method": "r²SCAN", "program": "our DFT code", "energy_above_hull_meV_per_atom": 7, "magnetic_order": "none"}, "notes_on_the_results": {"notes": ["The remaining notes are on the crystal's structure and ground state.", "The ground state's bands, in r²SCAN, touch or overlap only slightly, and that functional can close a real gap."]}, "run_times": {"this_property": ["Our DFT code, r²SCAN single point with Bader charges (8 atoms, 600 k-points): 21 s on 4 vCPUs (AMD EPYC)."]}}